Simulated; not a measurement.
{"formula": "YTaO4", "space_group": "I4_1/a", "property": "refractive index and optical absorption", "method": {"name": "r²SCAN by independent particles, moved to HSE06's gap, without excitons, local fields, phonons or spin–orbit coupling", "program": "dft", "known_error": "In our tests on 54 crystals with direct gaps over 1.2 eV, it missed the refractive index measured below the gap by 3% on average, while Abbe numbers were about a quarter too high, and absorption near the edge was often only half the measured."}, "notes": ["The onsets share the error of HSE06's gap. In our tests on 35 oxides of early transition metals to which it gave over 4 eV, HSE06's gap was always wider than the measured one, mostly an edge of absorption, by 1.0 eV on average.", "Coordinates of k are in the reciprocal axes of the conventional cell.", "The remaining notes are on the crystal's structure and ground state.", "In a wide-gap oxide of Ti, V, Nb, Ta, Mo or W, the gap in r²SCAN is typically 0 to 15% below the measured edge of absorption, by our tests."], "caution": "The crystal's structure or ground state is in some doubt; see the notes after the results.", "structure": {"origin_choice": 2, "cell": {"a": 5.198, "c": 10.96}, "sites": [["Y", "4a", 0, 0.25, 0.125], ["Ta", "4b", 0, 0.25, 0.625], ["O", "16f", 0.1793, 0.0015, 0.7156]], "relaxed_in": "r²SCAN", "starting_structure": "a guess, made by putting other elements into another crystal's structure, and relaxing or resizing it with learned potentials"}, "values": {"refractive_index_at_long_wavelengths": 2.02, "electronic_permittivity": 4.08, "refractive_index_at_589_nm": 2.05, "refractive_index_at_589_nm_by_polarisation": {"across c": 2.07, "along c": 2.01}, "birefringence_at_long_wavelengths": 0.06, "birefringence_at_589_nm": 0.064, "abbe_number": 46, "onset_of_direct_absorption_at_1_per_μm_eV": 6.38, "onset_above_band_gap_eV": 0.29, "onset_of_direct_absorption_at_10_per_μm_eV": 6.46, "direct_absorption_at_589_nm_per_μm": 0, "efficiency_of_an_ideal_solar_cell_0.5_μm_thick_by_direct_absorption_percent": 0.0}, "ground_state": {"method": "r²SCAN", "program": "dft", "energy_above_hull_meV_per_atom": 15, "magnetic_order": "none"}, "notes_on_the_results": {"notes": ["Every transition is moved up by 1.15 eV, which makes the least direct gap 6.38 eV, as in HSE06. The band gap in HSE06 is 6.09 eV, and without phonons nothing is absorbed between the two.", "The transition across r²SCAN's least direct gap, at a point near k = (0, 0, 0.88), is weak: its Kane energy 2|p|²/m is 0.50 eV, as a mean over polarisations (0.76 across c and 0.00 along c). That is summed over the 2 transitions within about 0.03 eV of the lowest. The first transition at that point whose mean Kane energy is 1 eV or more lies 0.38 eV higher. But absorption is strong just above that gap, so the transition across the least direct gap doesn't describe the edge.", "The polarisations' onsets lie close together: their spread, from where one reaches 1 per μm to where all do, is 0.03 eV.", "Up to 13 eV, the mean ε₂, smoothed, has peaks of 5.4 at 7.3 eV, 7.2 at 9.5 eV and 7.3 at 10.6 eV.", "The remaining notes are on the crystal's structure and ground state.", "The crystal lies 15 meV per atom above another structure of this formula, a measured one (COD 1535553) in space group P2/c."]}, "run_times": {"this_property": ["HSE06 single point with band energies (12 atoms, 32 k-points, bands at 6 k-points): 12 s on 16 vCPUs (AMD EPYC).", "r²SCAN single point with independent-particle optics, 2 runs (12 atoms, 128 k-points): 12 s (1 k-point for the optics, 42 empty bands) and 2.4 min (54 empty bands) on 4 vCPUs (AMD EPYC).", "Together these used 14 vCPU-minutes."]}}